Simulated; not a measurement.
{"formula": "SrSnBr4", "space_group": "C2/m", "property": "Mössbauer parameters", "of": {"nucleus": "119Sn"}, "method": {"name": "r²SCAN+rVV10", "program": "dft", "known_error": "In our tests its isomer shifts missed 27 measured ones by 0.12 mm/s on average, and its splittings were typically a quarter off, and too large for tin(II)."}, "notes": ["The parameters are for atoms at rest. Velocities are for the γ ray of 23.87 keV. The splitting has the sign of eQVzz, for the excited level's tabulated quadrupole moment Q of −132 mb (Stone, IAEA, INDC(NDS)-0833, 2021).", "The isomer shift is against CaSnO₃ or SnO₂, from the density at the nucleus by a straight line that is fitted to the measured shifts of 27 sites. How well it ranks similar crystals hasn't been tested.", "Spin–orbit coupling is left out, which can move the gradients at and beside Sn. In our tests it moved some heavy elements' by next to nothing, and Bi's in Bi₂Se₃ by over half.", "The remaining notes are on the crystal's structure and ground state.", "The gap of a halide in r²SCAN+rVV10 is typically 25 to 35% too narrow, by our tests."], "structure": {"cell": {"a": 14.564, "b": 4.429, "c": 7.697, "beta": 121.79}, "sites": [["Sr", "2a", 0, 0, 0], ["Sn", "2d", 0, 0.5, 0.5], ["Br", "4i", 0.1298, 0, 0.7919], ["Br", "4i", 0.3713, 0, 0.6989]], "relaxed_in": "r²SCAN+rVV10", "starting_structure": "a calculated one, made by putting other elements into a structure from the Materials Project or the Crystallography Open Database and relaxing it with the learned potential PET-OMat"}, "values": {"sites": {"Sn": {"isomer_shift_mm_per_s": 4.25, "quadrupole_splitting_mm_per_s": -0.22, "Vzz_1e21_V_per_m2": 2.64, "asymmetry": 0.3, "Vzz_axis": "at 70° to its shortest bond (to Br)"}}}, "ground_state": {"method": "r²SCAN+rVV10", "program": "dft", "energy_above_hull_meV_per_atom": 56, "magnetic_order": "none"}, "notes_on_the_results": {"notes": ["By Löwdin's projections, Sn's valence shell holds 1.96 s and 1.41 p electrons, of which the p orbital along the axis of Vzz holds 0.44 electrons, and the two across it 0.48 each on average. These counts move charge from anions to cations, so they compare only between sites with like neighbours, and to about 0.03 electron. In our tests an imbalance of under 0.2 electron followed the gradient poorly. In a few test crystals an s electron was worth about +3.6 mm/s of shift, and a p electron −0.4."]}, "run_times": {"this_property": ["r²SCAN+rVV10 single point with electric field gradients (6 atoms, 189 k-points): 27 s on 4 vCPUs (Intel Xeon).", "r²SCAN+rVV10 single point (6 atoms, 189 k-points): 29 s on 4 vCPUs (Intel Xeon).", "Together these used 3.7 vCPU-minutes."]}}